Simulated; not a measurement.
{"title": "On HfF₄(100), one Hf atom takes 1 OH in exchange for the surface's halide", "sort": "ligand exchange", "process": "A model of a step in thermal atomic layer etching. Materials and reagents are varied systematically, so this pair needn't be a known or workable etch.", "surface": "HfF₄(100). The reacting atom is one of the top Hf atoms, chosen for its low coordination. It starts with 6 F as neighbours, of which 1 F is terminal.", "notation": "Each energy is that of its equation's right side less the left, so it's negative where energy is released. What isn't in square brackets is a gas.", "series": [{"series": "On fluorides and fluorinated surfaces, a metal atom takes 1 OH in exchange for the surface's halide", "what_changes": "the surface", "here": "HfF₄(100)"}, {"series": "On HfF₄(100), one Hf atom takes 1 of an anionic ligand in exchange for the surface's halide", "what_changes": "the ligand", "here": "OH"}, {"series": "On HfF₄(100), one Hf atom takes one OH after another", "what_changes": "their number", "here": 1}], "method": {"slab": "The slab was cut from the crystal, at r²SCAN+rVV10's lattice, as a stoichiometric and nonpolar one whose ending the learned potential PET-MAD chose. Both its sides were relaxed in r²SCAN+rVV10 before its lowest atoms were held. For this record DFT relaxed all but the 54 held atoms of the slab's 160 (Hf₃₂F₁₂₈), in a periodic cell of 12.51 by 12.51 Å at 104° (1.52 nm²) that is 32.5 Å high.", "dft": "Plane-wave PAW DFT in our DFT code, with a cutoff of 570 eV (around which the plane waves fade out), the Γ point alone, Gaussian smearing of 0.02 eV and a dipole correction. Each gas is one molecule in a box, at the same cutoff. Structures were converged on r²SCAN+rVV10's own forces, to 0.03 eV/Å unless a doubt says otherwise, by our optimiser, in which a learned potential only chooses the next point. Each energy is then a single point with a search for lower electronic states, magnetic ones included. The values in HSE06-D3(BJ), rev-vdW-DF2, RPBE and ωB97M-V are such single points on r²SCAN+rVV10's structures, and not those methods' own minima or saddles. RPBE has no dispersion term, so can put a state that dispersion binds, as it does a large adsorbed molecule, far too high.", "search": "Each changed surface was searched with the potential PET-MAD-S 1.6, learned from r²SCAN without spin, with D3(BJ) added, in 144 to 480 relaxations from random starts, short hot dynamics, ligands placed anew and hops of anions. Only forms in which every ligand is whole and bonded to the reacting atom, and no other metal atom has moved by over 1.6 Å, were counted. Those counts include a deeper search, from new starts and with more moves of anions, for the surface without its Hf atom and 4 F. The vacancy was also searched without the limit on moves, which gained 0.1 eV at most. Molecules' shapes and spins were searched with the learned potential OrbMol-v2. DFT relaxed the lowest one or few of each, and its own lowest is given. A lower form may exist.", "crystal": "The bulk crystal is HfF₄ in the space group C2/c, relaxed in r²SCAN+rVV10, with a 3×3×4 mesh of k-points."}, "known_errors": ["This sort missed our check against the temperatures at which chlorosilanes and TiCl₄ begin to etch fluoride powders, which tests only an order. Over 17 cases, the energy of an atom's whole removal from one flat face in r²SCAN+rVV10 put 28 of 38 like pairs (74%) in the measured order, where the mark was 75% and chance gives 50%. Those cases rest on seven slabs, and no other ligand or sort of surface was tested.", "A search with twice the effort and another seed led DFT to a form of one of the changed surfaces over 0.1 eV lower in 11 of 46 repeated cases (by up to 1.33 eV). Those repeats were made without any deeper search. On halides, slabs with 1.5 to 2.1 times the atoms changed 12 cases' energies by 0.076 eV on average (2.1% of their mean size), and by at most 0.22. VASP, on the same structures and where it found the same total moments, changed 26 cases' energies by 0.035 eV on average (1.3% of their mean size), and by at most 0.18. A finer k-mesh changed 24 cases' energies by 0.007 eV on average (0.2% of their mean size), and by at most 0.08.", "With two or more ligands on the atom, one search alone can miss a far lower form. ", "Molecules and crystals passed our check of the changes between like cases, against measured or tabulated enthalpies, which include the vibrations that these energies lack. r²SCAN+rVV10's mean errors, with their shares of the enthalpies' mean size, were 0.17 eV (5%) for 19 sublimations of halides, 0.10 eV (9%) for 13 gaseous dimers and adducts, 0.31 eV (33%) for 9 gas reactions that each exchange two to four F for Cl (half of it from InF₃ alone) and 0.33 eV (35%) for 4 reactions that form gaseous acetylacetonates. In the first two groups its values mostly lie above the enthalpies. On r²SCAN+rVV10's structures the four shares were 4, 8, 50 and 52% in HSE06-D3(BJ); 11, 10, 39 and 46% in rev-vdW-DF2; 43, 42, 41 and 53% in RPBE; 4, 5, 35 and 24% in ωB97M-V.", "Energies are electronic ones, extrapolated to no smearing, with no zero-point, thermal or entropy terms and no spin–orbit coupling. They hold for this slab and coverage, and the slab's size wasn't varied for this case.", "These are differences between minima. No barrier was calculated, nor any decomposition of the ligands, and each gas is the one written molecule, though some would condense or form larger ones."], "values": [{"quantity": "energy to take up the last ligand from its acid", "definition": "[the starting surface] + H₂O → [the surface with 1 OH on its Hf atom and 1 F fewer] + HF", "eV": {"r²SCAN+rVV10": 0.19, "HSE06-D3(BJ)": 0.15, "rev-vdW-DF2": 0.18, "RPBE": 0.27, "ωB97M-V": 0.18}, "agreement": "The 4 methods with dispersion agree on the sign, and span 0.04 eV, or 21% of r²SCAN+rVV10's value. RPBE, without dispersion, has the same sign as r²SCAN+rVV10."}, {"quantity": "energy for the atom to leave with its ligands", "definition": "[the surface with 1 OH on its Hf atom and 1 F fewer] → [the surface without its Hf atom and 4 F] + HfF₃(OH)", "eV": {"r²SCAN+rVV10": 3.95, "HSE06-D3(BJ)": 3.53, "rev-vdW-DF2": 2.99, "RPBE": 1.07, "ωB97M-V": 3.96}, "agreement": "The 4 methods with dispersion agree on the sign, and span 0.97 eV, or 25% of r²SCAN+rVV10's value. RPBE, without dispersion, has the same sign as r²SCAN+rVV10."}, {"quantity": "energy for the atom to leave as its plain halide", "definition": "[the starting surface] → [the surface without its Hf atom and 4 F] + HfF₄", "eV": {"r²SCAN+rVV10": 3.65, "HSE06-D3(BJ)": 3.23, "rev-vdW-DF2": 2.69, "RPBE": 0.81, "ωB97M-V": 3.69}, "agreement": "The 4 methods with dispersion agree on the sign, and span 1.00 eV, or 27% of r²SCAN+rVV10's value. RPBE, without dispersion, has the same sign as r²SCAN+rVV10."}, {"quantity": "energy of the whole removal from this site", "definition": "[the starting surface] + H₂O → [the surface without its Hf atom and 4 F] + HfF₃(OH) + HF", "eV": {"r²SCAN+rVV10": 4.14, "HSE06-D3(BJ)": 3.68, "rev-vdW-DF2": 3.17, "RPBE": 1.34, "ωB97M-V": 4.13}, "agreement": "The 4 methods with dispersion agree on the sign, and span 0.97 eV, or 23% of r²SCAN+rVV10's value. RPBE, without dispersion, has the same sign as r²SCAN+rVV10."}, {"quantity": "energy of the whole removal from the bulk crystal", "definition": "[one Hf atom's share of the bulk crystal] + H₂O → HfF₃(OH) + HF", "eV": {"r²SCAN+rVV10": 3.22, "HSE06-D3(BJ)": 2.83, "rev-vdW-DF2": 2.45, "RPBE": 1.02, "ωB97M-V": 3.22}, "agreement": "The 4 methods with dispersion agree on the sign, and span 0.77 eV, or 24% of r²SCAN+rVV10's value. RPBE, without dispersion, has the same sign as r²SCAN+rVV10."}], "states": {"about": "All of these are r²SCAN+rVV10's, unless a key names another method. An atom's number is its place in the cell, and a bonded neighbour is any atom within about 1.3 times the sum of the covalent radii. A slab's gap and edges are those of the whole thin slab at its k-points, surface states and underside included, so they aren't the material's own. Where a molecule has no bound empty level, its LUMO is a state of its box. The dipole is the whole cell's, and is positive where its positive end is on top. Numbers differ from state to state. Positions are those of the reacting atom, its ligands and their bonded neighbours, or of the atoms around a vacancy, with the vacuum along +z.", "each": [{"state": "the starting surface", "formula": "Hf₃₂F₁₂₈", "bonded_neighbours_Å": {"Hf30": "F148 1.87, F128 2.01, F134 2.02, F117 2.02, F139 2.04, F109 2.11"}, "bonds_that_tie_it_to_the_surface_Å": {"Hf30": [2.01, 2.02, 2.02, 2.04, 2.11]}, "bader_charges_e": {"Hf30": 2.91}, "gap_eV": {"r²SCAN+rVV10": 6.05, "HSE06-D3(BJ)": 7.61}, "band_edges_from_the_vacuum_eV": {"r²SCAN+rVV10": {"highest_filled": -10.83, "lowest_empty": -4.78}, "HSE06-D3(BJ)": {"highest_filled": -11.99, "lowest_empty": -4.38}}, "dipole_e_Å": 0.0, "positions_Å": "Hf30 4.20 6.51 17.83; F109 5.38 6.00 16.17; F117 4.10 4.52 18.15; F128 5.95 7.34 18.35; F134 3.69 8.34 17.14; F139 2.76 6.08 16.46; F148 3.32 6.80 19.46"}, {"state": "the surface with 1 OH on its Hf atom and 1 F fewer", "formula": "Hf₃₂HOF₁₂₇", "other_starts_relaxed_by_dft_lie_higher_by_eV": [0.07, 0.12, 0.21], "bonded_neighbours_Å": {"Hf30": "F147 1.88, F134 2.02, F128 2.03, F139 2.06, F109 2.09, O160 2.06"}, "bonds_that_tie_it_to_the_surface_Å": {"Hf30": [2.02, 2.03, 2.06, 2.09]}, "ligands'_bonds_to_metal_atoms_Å": ["OH: O160–Hf21 2.24, O160–Hf30 2.06"], "rise_from_its_starting_place_Å": 0.0, "bader_charges_e": {"Hf30": 2.89, "O160": -1.27, "sum over the ligands": -0.65}, "gap_eV": {"r²SCAN+rVV10": 5.72, "HSE06-D3(BJ)": 7.18}, "band_edges_from_the_vacuum_eV": {"r²SCAN+rVV10": {"highest_filled": -10.32, "lowest_empty": -4.6}, "HSE06-D3(BJ)": {"highest_filled": -11.37, "lowest_empty": -4.2}}, "dipole_e_Å": 0.15, "positions_Å": "Hf21 7.60 8.74 17.87; Hf30 4.21 6.51 17.84; F109 5.39 6.03 16.18; F128 4.08 4.51 18.15; F134 3.67 8.33 17.15; F139 2.76 6.08 16.45; F147 3.41 6.79 19.51; O160 6.00 7.30 18.50; H161 5.95 7.48 19.45"}, {"state": "H₂O", "formula": "H₂O", "bonded_neighbours_Å": {"H1": "O2 0.96"}, "bader_charges_e": {"H1": 0.57, "O2": -1.14}}, {"state": "HF", "formula": "HF", "bonded_neighbours_Å": {"H1": "F2 0.92"}, "bader_charges_e": {"H1": 0.72, "F2": -0.72}}, {"state": "the surface without its Hf atom and 4 F", "formula": "Hf₃₁F₁₂₄", "other_starts_relaxed_by_dft_lie_higher_by_eV": [0.05, 0.13, 0.31], "bonded_neighbours_Å": {"F136": "Hf30 1.91", "F115": "Hf24 1.88", "Hf21": "F126 1.88, F138 1.89, F108 2.01, F109 2.11, F125 2.13, F112 2.14", "Hf24": "F115 1.88, F140 1.89, F141 2.03, F116 2.07, F121 2.11, F130 2.13", "Hf29": "F143 1.86, F129 2.03, F123 2.05, F128 2.06, F127 2.06, F137 2.08", "Hf22": "F52 2.02, F50 2.03, F112 2.04, F53 2.04, F45 2.08, F118 2.08, F111 2.09", "F126": "Hf21 1.88", "Hf25": "F139 1.88, F131 1.91, F122 2.13, F141 2.14, F117 2.15, F114 2.16, F108 2.20"}, "gap_eV": {"r²SCAN+rVV10": 5.8, "HSE06-D3(BJ)": 7.39}, "dipole_e_Å": -0.1, "positions_Å": "Hf21 -1.84 -3.47 17.81; Hf22 -2.16 -6.42 15.01; Hf24 2.93 2.53 17.92; Hf25 -0.41 0.39 17.89; Hf29 2.57 10.26 16.90; F115 2.97 4.06 19.01; F126 -1.27 -4.56 19.22; F136 2.88 6.15 16.21"}, {"state": "HfF₃(OH)", "formula": "HfHOF₃", "bonded_neighbours_Å": {"Hf1": "O5 1.89, F3 1.89, F4 1.89, F2 1.89"}, "bader_charges_e": {"Hf1": 2.76, "F2": -0.7, "F3": -0.7, "F4": -0.7, "O5": -1.28}, "homo_lumo_gap_eV": {"r²SCAN+rVV10": 8.03, "HSE06-D3(BJ)": 8.77}, "positions_Å": "Hf1 8.24 7.80 8.36; F2 9.21 6.35 7.62; F3 6.68 7.12 9.20; F4 9.31 8.65 9.67; O5 7.77 9.03 7.01; H6 7.56 9.65 6.32"}, {"state": "HfF₄", "formula": "HfF₄", "bonded_neighbours_Å": {"Hf1": "F5 1.89, F2 1.89, F4 1.89, F3 1.89"}, "bader_charges_e": {"Hf1": 2.78, "F5": -0.69}}]}, "run_times": ["r²SCAN+rVV10 relaxation in our DFT code, with the learned potential PET-MAD choosing the steps, 13 runs (155 to 161 atoms): 59 to 220 s each on 16 vCPUs (AMD EPYC, Intel Xeon).", "r²SCAN+rVV10 single point in our DFT code, with a search for lower electronic states, 13 runs (155 to 161 atoms): 144 to 690 s each on 16 vCPUs (AMD EPYC, AMD EPYC 9755, Intel Xeon, Intel Xeon Platinum 8488C).", "search for low forms with the learned potential PET-MAD and D3(BJ), 3 runs (155 to 161 atoms): 2,295 to 5,680 s each on 16 vCPUs (AMD EPYC, Intel Xeon).", "search for low forms with the learned potential PET-MAD and D3(BJ), 3 runs (155 to 160 atoms): 2,916 to 3,122 s each on 32 vCPUs (AMD EPYC).", "rev-vdW-DF2 single point in our DFT code, with a search for lower electronic states, 4 runs (155 to 161 atoms): 68 to 177 s each on 16 vCPUs (AMD EPYC, AMD EPYC 9755).", "RPBE single point in our DFT code, with a search for lower electronic states, 4 runs (155 to 161 atoms): 55 to 140 s each on 16 vCPUs (AMD EPYC, AMD EPYC 9755).", "HSE06-D3(BJ) single point in our DFT code, with a search for lower electronic states, 2 runs (155 to 160 atoms): 26 to 29 s each on one H200.", "ωB97M-V single point in our DFT code, with a search for lower electronic states, 2 runs (155 to 160 atoms): 72 to 75 s each on one H200.", "HSE06-D3(BJ) single point in our DFT code, with a search for lower electronic states, 2 runs (155 to 161 atoms): 26 to 27 s each on one H100.", "ωB97M-V single point in our DFT code, with a search for lower electronic states, 2 runs (155 to 161 atoms): 77 to 83 s each on one H100.", "search for a molecule's low forms with the learned potential OrbMol-v2, 4 runs (2 to 6 atoms): 8 to 20 s each on 8 vCPUs (AMD EPYC, Intel Xeon).", "r²SCAN+rVV10 relaxation of a molecule in our DFT code, with the learned potential OrbMol-v2 choosing the steps, 4 runs (2 to 6 atoms): 12 to 47 s each on 16 vCPUs (AMD EPYC, Intel Xeon).", "r²SCAN+rVV10 single point of a molecule in our DFT code, with a search for lower electronic states, 4 runs (2 to 6 atoms): 32 to 267 s each on 8 vCPUs (AMD EPYC, Intel Xeon).", "rev-vdW-DF2 single point of a molecule in our DFT code, with a search for lower electronic states, 4 runs (2 to 6 atoms): 18 to 53 s each on 8 vCPUs (AMD EPYC).", "RPBE single point of a molecule in our DFT code, with a search for lower electronic states, 4 runs (2 to 6 atoms): 9 to 34 s each on 8 vCPUs (AMD EPYC).", "HSE06-D3(BJ) single point of a molecule in our DFT code, with a search for lower electronic states, 2 runs (2 to 3 atoms): 19 to 20 s each on 8 vCPUs (AMD EPYC).", "ωB97M-V single point of a molecule in our DFT code, with a search for lower electronic states, 2 runs (2 to 3 atoms): 66 s each on 8 vCPUs (AMD EPYC).", "HSE06-D3(BJ) single point of a molecule in our DFT code, with a search for lower electronic states (6 atoms): 43 s on 16 vCPUs (Intel Xeon).", "ωB97M-V single point of a molecule in our DFT code, with a search for lower electronic states (6 atoms): 137 s on 16 vCPUs (Intel Xeon).", "HSE06-D3(BJ) single point of a molecule in our DFT code, with a search for lower electronic states (5 atoms): 11 s on one H200.", "ωB97M-V single point of a molecule in our DFT code, with a search for lower electronic states (5 atoms): 17 s on one H100.", "r²SCAN+rVV10 single point of the bulk crystal in our DFT code, with a search for lower electronic states (30 atoms): 32 s on 16 vCPUs (AMD EPYC).", "rev-vdW-DF2 single point of the bulk crystal in our DFT code, with a search for lower electronic states (30 atoms): 13 s on 16 vCPUs (AMD EPYC).", "RPBE single point of the bulk crystal in our DFT code, with a search for lower electronic states (30 atoms): 12 s on 16 vCPUs (AMD EPYC).", "HSE06-D3(BJ) single point of the bulk crystal in our DFT code, with a search for lower electronic states (30 atoms): 26 s on one H200.", "ωB97M-V single point of the bulk crystal in our DFT code, with a search for lower electronic states (30 atoms): 43 s on one H200."]}